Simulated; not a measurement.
{"material": "MgSe₀.₈₁₂₅Te₀.₁₈₇₅/AlP₀.₁₂₅Sb₀.₈₇₅ on GaSb(110)", "family": "junctions between semiconductors of different families", "design": {"substrate": "GaSb", "face": "110", "first": "MgSe0.8125Te0.1875", "second": "AlP0.125Sb0.875"}, "junction": "MgSe₀.₈₁₂₅Te₀.₁₈₇₅/AlP₀.₁₂₅Sb₀.₈₇₅ on GaSb(110)", "substrate": "GaSb", "face": "110", "method": "VASP. Each layer is strained to the substrate's lattice and relaxed in r²SCAN+rVV10. Its band edges are HSE06's, plus the shift that spin–orbit coupling gives the valence edge in r²SCAN. A superlattice of the two, relaxed in r²SCAN, lines them up. An alloy's conduction edge is the centre of its lowest unfolded valley. Its valence edge comes from the centre of its cell's three top levels, split again by the standard three-band formula, with its parents' calculated splitting under this strain and the cell's own strength of spin–orbit coupling.", "check_against_measurements": {"summary": "Against 14 measured junctions between families, the barrier for holes missed by 0.38 eV on average and by up to 0.75. Ten have germanium or its tin alloy as one side, six of them from one laboratory, and all ten steps came out too large in size. Only two join a III–V to a II–VI, and both came out about 0.2 eV too small. The other two, with silicon and copper chloride, came out 0.6 eV too small, and silicon-rich layers were left out of these rules after that was seen. Ten were measured on (001), where the offset depends on the interface's make-up, and all were calculated on (110). Barriers for electrons missed by 0.34 on average, their changes were no better than predicting none, and the gaps weren't scored.", "properties": {"barrier for holes": {"bar": "missed, with values 0.38 eV off on average against a bar of 0.34, though its error in a change is 0.17 where predicting no change has 0.49", "least_change_taken_as_resolved": "0.65 eV"}}, "failed": {"barrier for electrons": "an error in a change of 0.34 eV, against a bar of 0.17 and 0.33 for predicting no change"}}, "limits": "The atoms are at rest and the interfaces abrupt. Each layer is taken as coherent and uniform, whether or not it could be grown so. This method's gaps are mostly too small, by up to about 0.3 eV in cubic III–V compounds, 0.5 in cubic II–VI ones and 0.9 in ZnO, so it can close a narrow gap that is really open. Real interfaces between families mix and dope each other, which is left out. Against the centre of the top levels in cells of 256 atoms, in r²SCAN without spin–orbit coupling, an alloy's valence edge was mostly within 0.04 eV, but up to 0.12 too low in alloys of very unlike anions, whose highest, partly localised level lay up to 0.18 above it. The small cell also mixes the valleys, so the conduction edge can lie 0.3 eV above the cell's lowest level, and is then uncertain by about 0.1.", "definition": "A barrier is the step in energy that a carrier meets in passing from the first layer into the second, as the mean of the superlattice's two interfaces. For electrons it is the second layer's conduction edge less the first's, and for holes the first layer's valence edge less the second's.", "barriers_eV": {"HSE06": {"electrons": 0.322, "holes": -1.664}, "HSE06 with spin–orbit coupling": {"electrons": 0.322, "holes": -1.709}}, "alignment_as_calculated": "of type II, with electrons in the first layer and holes in the second, whose edges lie 1.12 eV apart, though its smaller barrier is near enough to zero for the method's error to change the type", "first_layer": {"material": "MgSe0.8125Te0.1875", "cell": "one special quasirandom structure of 32 atoms", "unstrained_a_by_Vegards_law_A": 6.031, "mean_strain_in_plane_percent": 1.29, "strain_along_growth_axis_percent": -1.18, "mean_tensile_stress_in_plane_GPa": 1.1, "mean_bond_lengths_A": {"Mg–Se": 2.595, "Mg–Te": 2.761}, "band_gap_eV": {"HSE06": 2.959, "HSE06 with spin–orbit coupling": 2.832}, "HSE06_valleys_above_conduction_edge_eV": {"Γ": [0.0], "X": [0.75, 0.75, 0.75], "Δ": [0.92, 0.92, 0.92], "L": [1.46, 1.46, 1.58, 1.58]}, "splitting_of_top_two_valence_bands_from_its_parents_under_this_strain_eV": 0.096, "small_cells_own_highest_level_above_the_valence_edge_eV": 0.098, "structure_before_relaxing": {"cell_A": [[8.639, 0.0, 0.0], [0.0, 12.218, 0.0], [0.0, 0.0, 8.464]], "symbols": ["Mg", "Se", "Mg", "Se", "Mg", "Se", "Mg", "Se", "Mg", "Se", "Mg", "Se", "Mg", "Se", "Mg", "Te", "Mg", "Se", "Mg", "Se", "Mg", "Se", "Mg", "Te", "Mg", "Se", "Mg", "Se", "Mg", "Se", "Mg", "Te"], "positions_A": [[0.0, 0.0, 1.058], [0.0, 1.527, 3.174], [2.16, 3.054, 3.174], [2.16, 4.582, 1.058], [0.0, 0.0, 5.29], [0.0, 1.527, 7.406], [2.16, 3.054, 7.406], [2.16, 4.582, 5.29], [0.0, 6.109, 1.058], [0.0, 7.636, 3.174], [2.16, 9.164, 3.174], [2.16, 10.691, 1.058], [0.0, 6.109, 5.29], [0.0, 7.636, 7.406], [2.16, 9.164, 7.406], [2.16, 10.691, 5.29], [4.32, 0.0, 1.058], [4.32, 1.527, 3.174], [6.48, 3.054, 3.174], [6.48, 4.582, 1.058], [4.32, 0.0, 5.29], [4.32, 1.527, 7.406], [6.48, 3.054, 7.406], [6.48, 4.582, 5.29], [4.32, 6.109, 1.058], [4.32, 7.636, 3.174], [6.48, 9.164, 3.174], [6.48, 10.691, 1.058], [4.32, 6.109, 5.29], [4.32, 7.636, 7.406], [6.48, 9.164, 7.406], [6.48, 10.691, 5.29]]}, "structure_after_relaxing": {"cell_A": [[8.639, 0.0, 0.0], [0.0, 12.218, 0.0], [0.0, 0.0, 8.429]], "symbols": ["Mg", "Se", "Mg", "Se", "Mg", "Se", "Mg", "Se", "Mg", "Se", "Mg", "Se", "Mg", "Se", "Mg", "Te", "Mg", "Se", "Mg", "Se", "Mg", "Se", "Mg", "Te", "Mg", "Se", "Mg", "Se", "Mg", "Se", "Mg", "Te"], "positions_A": [[0.005, -0.035, 1.056], [0.023, 1.582, 3.094], [2.162, 3.08, 3.123], [2.164, 4.598, 1.041], [0.002, 0.195, 5.271], [0.019, 1.581, 7.444], [2.157, 3.08, 7.386], [2.163, 4.587, 5.257], [0.002, 6.029, 1.054], [0.006, 7.605, 3.103], [2.139, 9.076, 3.024], [2.161, 10.719, 1.051], [0.118, 6.188, 5.271], [0.035, 7.61, 7.435], [2.175, 9.086, 7.501], [2.161, 10.697, 5.26], [4.318, -0.041, 1.056], [4.295, 1.574, 3.094], [6.47, 2.977, 3.057], [6.479, 4.594, 1.06], [4.322, 0.189, 5.271], [4.291, 1.574, 7.444], [6.468, 2.977, 7.498], [6.481, 4.607, 5.276], [4.32, 6.035, 1.047], [4.287, 7.609, 3.1], [6.465, 9.04, 3.059], [6.483, 10.695, 1.061], [4.206, 6.189, 5.27], [4.314, 7.615, 7.43], [6.498, 9.045, 7.495], [6.484, 10.693, 5.274]]}}, "second_layer": {"material": "AlP0.125Sb0.875", "cell": "one special quasirandom structure of 32 atoms", "unstrained_a_by_Vegards_law_A": 6.077, "mean_strain_in_plane_percent": 0.53, "strain_along_growth_axis_percent": -0.35, "mean_tensile_stress_in_plane_GPa": 0.7, "mean_bond_lengths_A": {"Al–P": 2.451, "Al–Sb": 2.667}, "band_gap_eV": {"HSE06": 1.617, "HSE06 with spin–orbit coupling": 1.445}, "HSE06_valleys_above_conduction_edge_eV": {"X": [0.02, 0.02, 0.0], "Δ": [0.03, 0.05, 0.02], "L": [0.22, 0.21, 0.29, 0.31], "Γ": [0.53]}, "splitting_of_top_two_valence_bands_from_its_parents_under_this_strain_eV": 0.043, "small_cells_own_highest_level_above_the_valence_edge_eV": 0.015, "structure_before_relaxing": {"cell_A": [[8.639, 0.0, 0.0], [0.0, 12.218, 0.0], [0.0, 0.0, 8.567]], "symbols": ["Al", "P", "Al", "Sb", "Al", "Sb", "Al", "P", "Al", "Sb", "Al", "Sb", "Al", "Sb", "Al", "Sb", "Al", "Sb", "Al", "Sb", "Al", "Sb", "Al", "Sb", "Al", "Sb", "Al", "Sb", "Al", "Sb", "Al", "Sb"], "positions_A": [[0.0, 0.0, 1.071], [0.0, 1.527, 3.213], [2.16, 3.054, 3.213], [2.16, 4.582, 1.071], [0.0, 0.0, 5.354], [0.0, 1.527, 7.496], [2.16, 3.054, 7.496], [2.16, 4.582, 5.354], [0.0, 6.109, 1.071], [0.0, 7.636, 3.213], [2.16, 9.164, 3.213], [2.16, 10.691, 1.071], [0.0, 6.109, 5.354], [0.0, 7.636, 7.496], [2.16, 9.164, 7.496], [2.16, 10.691, 5.354], [4.32, 0.0, 1.071], [4.32, 1.527, 3.213], [6.48, 3.054, 3.213], [6.48, 4.582, 1.071], [4.32, 0.0, 5.354], [4.32, 1.527, 7.496], [6.48, 3.054, 7.496], [6.48, 4.582, 5.354], [4.32, 6.109, 1.071], [4.32, 7.636, 3.213], [6.48, 9.164, 3.213], [6.48, 10.691, 1.071], [4.32, 6.109, 5.354], [4.32, 7.636, 7.496], [6.48, 9.164, 7.496], [6.48, 10.691, 5.354]]}, "structure_after_relaxing": {"cell_A": [[8.639, 0.0, 0.0], [0.0, 12.218, 0.0], [0.0, 0.0, 8.564]], "symbols": ["Al", "P", "Al", "Sb", "Al", "Sb", "Al", "P", "Al", "Sb", "Al", "Sb", "Al", "Sb", "Al", "Sb", "Al", "Sb", "Al", "Sb", "Al", "Sb", "Al", "Sb", "Al", "Sb", "Al", "Sb", "Al", "Sb", "Al", "Sb"], "positions_A": [[0.026, 0.168, 1.235], [0.036, 1.582, 3.245], [2.022, 3.051, 3.349], [2.135, 4.532, 1.088], [0.004, 0.137, 5.203], [0.028, 1.562, 7.477], [2.144, 3.175, 7.334], [2.126, 4.532, 5.315], [0.007, 6.101, 1.069], [0.023, 7.595, 3.245], [2.158, 9.159, 3.213], [2.128, 10.742, 1.097], [0.151, 5.965, 5.349], [0.024, 7.596, 7.457], [2.136, 9.195, 7.495], [2.127, 10.74, 5.33], [4.301, 0.036, 1.08], [4.303, 1.587, 3.236], [6.64, 2.927, 3.229], [6.504, 4.541, 1.107], [4.322, -0.001, 5.345], [4.284, 1.576, 7.469], [6.484, 3.05, 7.489], [6.497, 4.557, 5.324], [4.311, 6.064, 1.09], [4.293, 7.594, 3.243], [6.479, 9.124, 3.236], [6.513, 10.738, 1.097], [4.155, 5.935, 5.326], [4.293, 7.595, 7.46], [6.502, 9.159, 7.471], [6.516, 10.739, 5.329]]}}, "superlattice_before_relaxing": {"cell_A": [[8.639, 0.0, 0.0], [0.0, 12.218, 0.0], [0.0, 0.0, 33.987]], "symbols": ["Mg", "Se", "Mg", "Se", "Mg", "Se", "Mg", "Se", "Mg", "Se", "Mg", "Se", "Mg", "Se", "Mg", "Te", "Mg", "Se", "Mg", "Se", "Mg", "Se", "Mg", "Te", "Mg", "Se", "Mg", "Se", "Mg", "Se", "Mg", "Te", "Mg", "Se", "Mg", "Se", "Mg", "Se", "Mg", "Se", "Mg", "Se", "Mg", "Se", "Mg", "Se", "Mg", "Te", "Mg", "Se", "Mg", "Se", "Mg", "Se", "Mg", "Te", "Mg", "Se", "Mg", "Se", "Mg", "Se", "Mg", "Te", "Al", "P", "Al", "Sb", "Al", "Sb", "Al", "P", "Al", "Sb", "Al", "Sb", "Al", "Sb", "Al", "Sb", "Al", "Sb", "Al", "Sb", "Al", "Sb", "Al", "Sb", "Al", "Sb", "Al", "Sb", "Al", "Sb", "Al", "Sb", "Al", "P", "Al", "Sb", "Al", "Sb", "Al", "P", "Al", "Sb", "Al", "Sb", "Al", "Sb", "Al", "Sb", "Al", "Sb", "Al", "Sb", "Al", "Sb", "Al", "Sb", "Al", "Sb", "Al", "Sb", "Al", "Sb", "Al", "Sb"], "positions_A": [[0.005, 12.183, 1.056], [0.023, 1.582, 3.094], [2.162, 3.08, 3.123], [2.164, 4.598, 1.041], [0.002, 0.195, 5.271], [0.019, 1.581, 7.444], [2.157, 3.08, 7.386], [2.163, 4.587, 5.257], [0.002, 6.029, 1.054], [0.006, 7.605, 3.103], [2.139, 9.076, 3.024], [2.161, 10.719, 1.051], [0.118, 6.188, 5.271], [0.035, 7.61, 7.435], [2.175, 9.086, 7.501], [2.161, 10.697, 5.26], [4.318, 12.177, 1.056], [4.295, 1.574, 3.094], [6.47, 2.977, 3.057], [6.479, 4.594, 1.06], [4.322, 0.189, 5.271], [4.291, 1.574, 7.444], [6.468, 2.977, 7.498], [6.481, 4.607, 5.276], [4.32, 6.035, 1.047], [4.287, 7.609, 3.1], [6.465, 9.04, 3.059], [6.483, 10.695, 1.061], [4.206, 6.189, 5.27], [4.314, 7.615, 7.43], [6.498, 9.045, 7.495], [6.484, 10.693, 5.274], [0.005, 12.183, 9.485], [0.023, 1.582, 11.522], [2.162, 3.08, 11.552], [2.164, 4.598, 9.47], [0.002, 0.195, 13.7], [0.019, 1.581, 15.873], [2.157, 3.08, 15.815], [2.163, 4.587, 13.686], [0.002, 6.029, 9.483], [0.006, 7.605, 11.532], [2.139, 9.076, 11.453], [2.161, 10.719, 9.48], [0.118, 6.188, 13.699], [0.035, 7.61, 15.864], [2.175, 9.086, 15.93], [2.161, 10.697, 13.689], [4.318, 12.177, 9.485], [4.295, 1.574, 11.523], [6.47, 2.977, 11.486], [6.479, 4.594, 9.489], [4.322, 0.189, 13.7], [4.291, 1.574, 15.873], [6.468, 2.977, 15.927], [6.481, 4.607, 13.705], [4.32, 6.035, 9.476], [4.287, 7.609, 11.529], [6.465, 9.04, 11.488], [6.483, 10.695, 9.49], [4.206, 6.189, 13.699], [4.314, 7.615, 15.859], [6.498, 9.045, 15.924], [6.484, 10.693, 13.702], [0.026, 0.168, 18.093], [0.036, 1.582, 20.103], [2.022, 3.051, 20.206], [2.135, 4.532, 17.946], [0.004, 0.137, 22.061], [0.028, 1.562, 24.335], [2.144, 3.175, 24.192], [2.126, 4.532, 22.173], [0.007, 6.101, 17.926], [0.023, 7.595, 20.102], [2.158, 9.159, 20.071], [2.128, 10.742, 17.955], [0.151, 5.965, 22.207], [0.024, 7.596, 24.315], [2.136, 9.195, 24.353], [2.127, 10.74, 22.188], [4.301, 0.036, 17.937], [4.303, 1.587, 20.094], [6.64, 2.927, 20.086], [6.504, 4.541, 17.965], [4.322, 12.217, 22.202], [4.284, 1.576, 24.327], [6.484, 3.05, 24.346], [6.497, 4.557, 22.182], [4.311, 6.064, 17.948], [4.293, 7.594, 20.101], [6.479, 9.124, 20.094], [6.513, 10.738, 17.955], [4.155, 5.935, 22.184], [4.293, 7.595, 24.318], [6.502, 9.159, 24.329], [6.516, 10.739, 22.187], [0.026, 0.168, 26.657], [0.036, 1.582, 28.667], [2.022, 3.051, 28.771], [2.135, 4.532, 26.51], [0.004, 0.137, 30.625], [0.028, 1.562, 32.899], [2.144, 3.175, 32.756], [2.126, 4.532, 30.737], [0.007, 6.101, 26.491], [0.023, 7.595, 28.667], [2.158, 9.159, 28.635], [2.128, 10.742, 26.519], [0.151, 5.965, 30.771], [0.024, 7.596, 32.879], [2.136, 9.195, 32.917], [2.127, 10.74, 30.752], [4.301, 0.036, 26.502], [4.303, 1.587, 28.658], [6.64, 2.927, 28.651], [6.504, 4.541, 26.529], [4.322, 12.217, 30.767], [4.284, 1.576, 32.892], [6.484, 3.05, 32.911], [6.497, 4.557, 30.746], [4.311, 6.064, 26.512], [4.293, 7.594, 28.666], [6.479, 9.124, 28.658], [6.513, 10.738, 26.519], [4.155, 5.935, 30.749], [4.293, 7.595, 32.882], [6.502, 9.159, 32.893], [6.516, 10.739, 30.751]]}, "superlattice_after_relaxing": {"cell_A": [[8.639, 0.0, 0.0], [0.0, 12.218, 0.0], [0.0, 0.0, 33.987]], "symbols": ["Mg", "Se", "Mg", "Se", "Mg", "Se", "Mg", "Se", "Mg", "Se", "Mg", "Se", "Mg", "Se", "Mg", "Te", "Mg", "Se", "Mg", "Se", "Mg", "Se", "Mg", "Te", "Mg", "Se", "Mg", "Se", "Mg", "Se", "Mg", "Te", "Mg", "Se", "Mg", "Se", "Mg", "Se", "Mg", "Se", "Mg", "Se", "Mg", "Se", "Mg", "Se", "Mg", "Te", "Mg", "Se", "Mg", "Se", "Mg", "Se", "Mg", "Te", "Mg", "Se", "Mg", "Se", "Mg", "Se", "Mg", "Te", "Al", "P", "Al", "Sb", "Al", "Sb", "Al", "P", "Al", "Sb", "Al", "Sb", "Al", "Sb", "Al", "Sb", "Al", "Sb", "Al", "Sb", "Al", "Sb", "Al", "Sb", "Al", "Sb", "Al", "Sb", "Al", "Sb", "Al", "Sb", "Al", "P", "Al", "Sb", "Al", "Sb", "Al", "P", "Al", "Sb", "Al", "Sb", "Al", "Sb", "Al", "Sb", "Al", "Sb", "Al", "Sb", "Al", "Sb", "Al", "Sb", "Al", "Sb", "Al", "Sb", "Al", "Sb", "Al", "Sb"], "positions_A": [[0.012, 12.065, 1.022], [0.026, 1.409, 3.103], [2.16, 2.899, 3.066], [2.159, 4.477, 0.969], [0.003, 0.023, 5.275], [0.025, 1.399, 7.453], [2.158, 2.9, 7.359], [2.159, 4.401, 5.219], [0.002, 5.931, 1.103], [0.014, 7.446, 3.178], [2.157, 8.875, 2.991], [2.161, 10.563, 1.027], [0.112, 5.993, 5.301], [0.016, 7.445, 7.434], [2.16, 8.909, 7.458], [2.157, 10.525, 5.216], [4.304, 12.068, 1.08], [4.291, 1.414, 3.146], [6.477, 2.779, 2.994], [6.474, 4.47, 1.035], [4.315, 0.014, 5.295], [4.295, 1.405, 7.452], [6.481, 2.799, 7.46], [6.481, 4.411, 5.225], [4.313, 5.954, 1.066], [4.302, 7.445, 3.163], [6.478, 8.86, 2.996], [6.474, 10.542, 0.993], [4.208, 5.993, 5.293], [4.304, 7.442, 7.434], [6.48, 8.89, 7.438], [6.48, 10.53, 5.208], [0.013, 12.001, 9.497], [0.027, 1.387, 11.558], [2.159, 2.896, 11.528], [2.159, 4.419, 9.445], [0.004, -0.003, 13.755], [0.025, 1.456, 15.937], [2.158, 2.965, 15.79], [2.165, 4.427, 13.634], [0.004, 5.861, 9.472], [0.016, 7.437, 11.517], [2.159, 8.895, 11.412], [2.16, 10.535, 9.442], [0.11, 5.993, 13.667], [0.015, 7.498, 15.809], [2.153, 8.985, 15.939], [2.16, 10.513, 13.638], [4.309, 11.995, 9.476], [4.297, 1.399, 11.509], [6.485, 2.791, 11.424], [6.481, 4.421, 9.444], [4.319, -0.012, 13.668], [4.292, 1.441, 15.821], [6.476, 2.847, 15.884], [6.477, 4.43, 13.629], [4.317, 5.861, 9.48], [4.305, 7.439, 11.53], [6.481, 8.878, 11.43], [6.481, 10.528, 9.441], [4.213, 6.011, 13.696], [4.309, 7.485, 15.875], [6.492, 8.982, 15.941], [6.482, 10.519, 13.643], [0.024, 0.284, 18.16], [0.037, 1.767, 20.112], [2.022, 3.246, 20.263], [2.132, 4.644, 17.992], [0.004, 0.31, 22.065], [0.027, 1.741, 24.336], [2.144, 3.356, 24.225], [2.127, 4.72, 22.215], [0.008, 6.197, 17.904], [0.024, 7.776, 20.044], [2.16, 9.359, 20.092], [2.119, 10.892, 17.951], [0.15, 6.153, 22.181], [0.026, 7.773, 24.309], [2.137, 9.372, 24.39], [2.129, 10.913, 22.224], [4.302, 0.145, 17.948], [4.303, 1.774, 20.06], [6.643, 3.124, 20.12], [6.512, 4.654, 17.953], [4.322, 12.397, 22.18], [4.284, 1.75, 24.32], [6.483, 3.23, 24.379], [6.496, 4.74, 22.218], [4.316, 6.14, 17.964], [4.294, 7.773, 20.057], [6.479, 9.319, 20.128], [6.522, 10.901, 17.986], [4.155, 6.122, 22.167], [4.294, 7.774, 24.312], [6.503, 9.335, 24.368], [6.515, 10.912, 22.231], [0.024, 0.341, 26.651], [0.034, 1.76, 28.647], [2.023, 3.223, 28.798], [2.136, 4.712, 26.542], [0.001, 0.338, 30.6], [0.031, 1.688, 32.884], [2.151, 3.28, 32.756], [2.126, 4.7, 30.78], [0.007, 6.28, 26.495], [0.023, 7.768, 28.68], [2.159, 9.337, 28.687], [2.128, 10.915, 26.56], [0.154, 6.149, 30.797], [0.027, 7.698, 32.957], [2.143, 9.278, 32.906], [2.122, 10.926, 30.81], [4.3, 0.211, 26.504], [4.303, 1.754, 28.667], [6.639, 3.104, 28.689], [6.503, 4.719, 26.564], [4.322, 12.413, 30.798], [4.28, 1.698, 32.972], [6.479, 3.161, 32.928], [6.497, 4.728, 30.802], [4.312, 6.244, 26.508], [4.292, 7.765, 28.665], [6.476, 9.3, 28.707], [6.51, 10.91, 26.559], [4.152, 6.108, 30.747], [4.289, 7.711, 32.893], [6.495, 9.226, 32.864], [6.519, 10.921, 30.806]]}, "run_times": ["r²SCAN+rVV10 relaxation of a strained layer in VASP, 2 runs (32 atoms): 1,502 to 4,499 s each on 16 vCPUs (AMD EPYC).", "r²SCAN and HSE06 levels of a strained layer in VASP, 2 runs (32 atoms): 845 to 1,602 s each on 16 vCPUs (AMD EPYC).", "r²SCAN levels of a strained layer, without and with spin–orbit coupling, in VASP, 2 runs (32 atoms): 563 to 882 s each on 16 vCPUs (AMD EPYC, Intel Xeon).", "r²SCAN relaxation of the superlattice in VASP (128 atoms): 2,418 s on 60 vCPUs (AMD EPYC)."]}